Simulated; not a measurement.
{"material": "amorphous SiO₂/largely crystalline HfO₂ with an oxide layer of Pm, at 10.9×10¹⁴ cations/cm²", "family": "thinner and thicker dipole layers between amorphous silica and largely crystalline hafnia", "design": {"dopant": "Pm", "codopant": null, "share": 50, "cations": 12}, "added_cations_1e14_per_cm2": {"Pm": 10.88}, "method": "Learned potentials made this structure. NEP89 quenched the two films, and PET-MAD relaxed them, and then, with every mass set to 25 u, melted the middle of the stack at 5000 K, held it at 3200 K for 4.5 ps, cooled it to 1400 K in 9 ps and then to 100 K, and relaxed it. r²SCAN in our DFT code at 500 eV (PAW, Γ point, dipole correction) then relaxed it for up to 12 steps, towards 0.12 eV/Å. Atoms tagged 0 stayed where the potentials put them, and those tagged 2 moved as one body. The undoped stacks' and crystalline oxides' values were calculated beforehand in our DFT code, with the same PAW files. A threshold shift is the vacuum step of a blank, which is the same stack with a layer of HfO₂, less this stack's. The learned potential is poor for open 4f shells, so it melted La in place of Pm, and only the DFT relaxation tells the two apart. There Pm is trivalent, with its 4f electrons held in the core, so their levels are left out of the gap. The blank's layer has as many cations as this one. What HSE06 adds to the blank is taken from a blank with eight. No cell was tested for whether bonds still join the silica to the hafnia.", "check_against_measurements": "At this dose the method failed its check. With La, Al and Y, mean shifts from the blank were 0.37 V off, where predicting no shift gives 0.29, though the three came out in the measured order. From the stack with no layer, which wasn't the check's zero, they were 0.20 V off. The measured values were interpolated or scaled from other doses, and the other elements and quantities are unchecked at this one. No measured shift was compared for Pm.", "limits": "There is no silicon channel, gate metal or fixed charge, and the layer was put at the interface by hand. The potentials have no explicit long-range electrostatics. PET-MAD's energies favour large dipoles more than r²SCAN's do, so it probably exaggerates differences between layers. The slab's free faces can set its gap. The melt's height is fixed by an assumed volume for each oxide, which the added thickness mostly repeats.", "note": "This is one small glass. Its step scatters from glass to glass by 0.6 to 1.2 V, depending on the layer, so only the mean of many is a prediction. A state's shares are as our DFT code divides it among the atoms, and another division would give other shares.", "caution": "Some of these results are doubtful; see the notes after them.", "zero_of_the_shifts": "The blank only adds HfO₂ to HfO₂, which should shift nothing, yet its vacuum step lies 0.41 ± 0.05 V from that of the stack with no layer, for an unknown cause. So the zero of these shifts is unsure by about that much, and those from the blank were mostly more negative than the measured ones.", "threshold_shift_of_all_cells_V": {"mean": -0.833, "standard_error": 0.078, "cells": 128, "mean_from_the_stack_with_no_layer": -0.423}, "r2SCAN": {"vacuum_step_hafnia_less_silica_eV": -1.201, "slab_gap_eV": 4.137, "highest_filled_state_shares": {"Si": 0.0, "O": 0.96, "Hf": 0.01, "Pm": 0.03}, "lowest_empty_state_shares": {"Si": 0.0, "O": 0.4, "Hf": 0.6, "Pm": 0.0}, "threshold_shift_V": -0.114, "largest_force_left_eV_per_angstrom": 0.681, "dopants": {"Pm": {"effective_coordination_number": 5.66, "oxygen_bond_angstrom": 2.382, "share_of_its_oxygens_on_Si": 0.44, "share_of_its_oxygens_on_Hf": 0.56}}, "Si_O_Si_bridges": 39, "oxygens_on_one_Si": 18, "O_O_bonds": 0}, "structure_from_the_learned_potentials": {"cell_angstrom": [10.5, 10.5, 31.0], "elements": "Si Si Si Si O Si O O O O O O O O Si O Si O O O O Si Si O Si O Si Si O Si O Si O O Si O O Si Si O Si O O O Si O Si O O O O O O O O Si O O O Si O O O O O O Si O O O Si O O O O Hf Hf Hf O O Hf O Hf O Hf O O Hf O O Hf Hf O O Hf Hf O O Hf Hf O O O O Hf O O Hf O Hf O O Hf O O O O O O O Hf O O O O Hf Hf O O O O O Hf Hf O O O O O O O O Hf Hf Pm O Pm Pm Pm Pm O O Pm O Pm O Pm O Pm O O O O O O O O Pm Pm O O Pm O O", "tags": "101101010100101010011001100100000010100100011100110111110010110101011110122222222111122111122121111111221112212121212212111211212211122212122222111111111111111111111111111111", "positions_angstrom": [[5.644, 1.15, 11.289], [0.029, 0.477, 6.445], [7.345, 0.817, 13.854], [1.322, 0.896, 10.044], [0.359, 4.674, 5.806], [9.688, 2.733, 11.243], [9.82, 3.483, 7.828], [1.974, 0.652, 11.482], [0.684, 6.24, 8.016], [5.882, 8.936, 17.022], [0.181, 1.954, 5.794], [3.672, 9.9, 8.097], [0.507, 5.205, 10.307], [10.15, 7.222, 5.817], [4.834, 3.777, 9.762], [7.643, 7.976, 5.895], [10.246, 6.236, 9.336], [6.54, 6.491, 7.693], [8.519, 3.264, 5.525], [5.4, 10.441, 10.184], [10.47, 1.736, 10.26], [5.299, 6.483, 8.705], [2.772, 0.63, 7.496], [2.073, 5.862, 12.174], [6.663, 8.912, 15.625], [7.267, 3.893, 7.747], [9.726, 9.904, 8.966], [3.548, 5.078, 12.195], [4.418, 3.445, 8.196], [9.18, 8.419, 6.322], [9.658, 9.838, 5.646], [4.358, 3.107, 6.626], [4.987, 6.878, 5.614], [2.139, 1.494, 8.724], [7.606, 4.949, 16.596], [1.559, 10.446, 6.654], [9.876, 8.869, 12.446], [0.732, 6.16, 6.386], [6.57, 6.749, 6.105], [5.296, 7.993, 9.315], [3.713, 6.039, 6.277], [9.44, 8.628, 7.941], [3.912, 6.239, 7.881], [5.717, 2.544, 10.402], [4.378, 9.347, 9.494], [7.644, 7.807, 11.827], [8.556, 4.02, 8.702], [9.779, 0.637, 7.89], [6.901, 0.614, 12.255], [10.008, 7.543, 10.286], [2.232, 6.563, 5.884], [3.405, 8.85, 10.671], [5.57, 5.246, 9.717], [4.495, 1.212, 12.382], [8.61, 3.386, 10.191], [8.944, 8.485, 11.183], [7.074, 5.351, 5.454], [8.817, 5.601, 9.025], [8.866, 2.331, 12.525], [9.993, 3.36, 6.217], [8.29, 8.829, 15.968], [0.519, 3.474, 12.087], [3.708, 4.437, 5.929], [0.739, 9.891, 9.619], [3.584, 1.677, 6.537], [8.123, 3.516, 17.39], [7.146, 3.866, 6.123], [3.644, 4.088, 10.86], [4.629, 6.236, 12.374], [8.658, 9.754, 10.164], [0.64, 5.112, 11.907], [5.812, 2.971, 5.892], [5.677, 0.583, 19.326], [0.614, 6.696, 25.493], [7.617, 6.696, 25.486], [4.117, 0.077, 24.015], [5.866, 2.742, 25.116], [7.616, 0.079, 24.017], [5.866, 4.212, 23.723], [9.368, 6.741, 23.53], [9.365, 2.741, 25.122], [10.307, 1.697, 16.499], [5.661, 7.005, 21.368], [0.478, 2.631, 21.652], [2.477, 9.068, 15.578], [5.868, 6.74, 23.53], [9.367, 4.213, 23.732], [0.581, 9.365, 19.861], [2.005, 7.968, 19.339], [5.464, 5.839, 19.716], [9.634, 6.779, 21.394], [7.617, 5.327, 24.013], [7.612, 3.889, 25.543], [0.759, 8.042, 21.572], [0.617, 5.329, 24.018], [9.226, 1.949, 18.233], [1.386, 0.309, 15.06], [9.358, 8.135, 19.965], [10.036, 10.143, 15.897], [2.229, 1.294, 21.415], [10.051, 5.732, 12.877], [7.654, 6.015, 21.704], [2.363, 1.493, 23.533], [2.365, 9.465, 23.732], [9.374, 1.379, 21.413], [0.541, 0.109, 21.817], [6.434, 7.692, 14.574], [0.614, 0.079, 24.018], [5.868, 1.49, 23.533], [4.18, 4.271, 19.92], [2.362, 6.744, 23.535], [7.928, 0.713, 17.366], [4.116, 5.328, 24.014], [8.526, 2.676, 20.131], [4.118, 6.694, 25.488], [3.959, 8.111, 21.257], [9.365, 9.464, 23.727], [4.117, 3.887, 25.541], [4.044, 5.538, 21.866], [5.867, 9.462, 23.726], [5.848, 1.268, 21.152], [0.499, 2.922, 18.762], [2.162, 0.254, 19.684], [0.616, 1.447, 25.493], [4.251, 3.405, 18.146], [0.861, 4.074, 20.342], [2.366, 2.741, 25.118], [7.592, 0.463, 21.852], [7.615, 9.138, 25.543], [0.613, 9.139, 25.544], [2.335, 5.422, 19.722], [0.728, 5.491, 21.935], [2.407, 6.893, 21.285], [2.365, 7.992, 25.12], [4.117, 9.136, 25.542], [0.616, 3.89, 25.546], [9.582, 0.397, 19.64], [7.616, 1.447, 25.492], [4.095, 0.528, 21.833], [4.115, 1.445, 25.487], [2.366, 4.214, 23.729], [9.366, 1.492, 23.536], [5.867, 7.99, 25.116], [9.365, 7.991, 25.116], [1.654, 8.774, 12.068], [6.095, 4.496, 16.25], [7.793, 9.135, 18.565], [5.856, 1.986, 16.733], [1.083, 6.494, 17.623], [9.354, 3.006, 14.599], [9.861, 5.42, 19.851], [0.101, 9.434, 17.746], [2.216, 1.964, 17.327], [2.866, 7.276, 16.488], [3.848, 4.949, 15.75], [3.287, 10.251, 16.998], [2.779, 1.831, 13.517], [2.741, 3.002, 20.594], [4.167, 9.223, 18.949], [3.416, 4.134, 13.5], [6.331, 8.4, 20.17], [8.568, 5.126, 15.298], [3.315, 8.971, 13.784], [1.842, 4.572, 16.678], [0.492, 8.379, 15.217], [7.813, 6.122, 17.667], [6.334, 10.266, 14.699], [8.883, 7.256, 14.103], [7.561, 4.746, 19.622], [5.712, 3.187, 20.723], [3.784, 2.395, 15.626], [5.394, 8.326, 12.496], [7.08, 2.244, 14.594], [8.86, 0.426, 14.334]]}, "structure_after_r2SCAN": {"cell_angstrom": [10.5, 10.5, 31.0], "elements": "Si Si Si Si O Si O O O O O O O O Si O Si O O O O Si Si O Si O Si Si O Si O Si O O Si O O Si Si O Si O O O Si O Si O O O O O O O O Si O O O Si O O O O O O Si O O O Si O O O O Hf Hf Hf O O Hf O Hf O Hf O O Hf O O Hf Hf O O Hf Hf O O Hf Hf O O O O Hf O O Hf O Hf O O Hf O O O O O O O Hf O O O O Hf Hf O O O O O Hf Hf O O O O O O O O Hf Hf Pm O Pm Pm Pm Pm O O Pm O Pm O Pm O Pm O O O O O O O O Pm Pm O O Pm O O", "tags": "101101010100101010011001100100000010100100011100110111110010110101011110122222222111122111122121111111221112212121212212111211212211122212122222111111111111111111111111111111", "positions_angstrom": [[5.513, 1.204, 11.255], [0.029, 0.477, 6.445], [7.42, 1.033, 13.574], [1.295, 0.916, 9.997], [0.359, 4.674, 5.806], [9.683, 2.751, 11.253], [9.82, 3.483, 7.828], [1.999, 0.67, 11.395], [0.684, 6.24, 8.016], [5.715, 9.155, 16.697], [0.181, 1.954, 5.794], [3.672, 9.9, 8.097], [0.459, 5.194, 10.321], [10.15, 7.222, 5.817], [4.768, 3.814, 9.744], [7.643, 7.976, 5.895], [10.246, 6.228, 9.326], [6.54, 6.491, 7.693], [8.519, 3.264, 5.525], [5.271, 10.433, 10.215], [10.488, 1.799, 10.242], [5.299, 6.483, 8.705], [2.772, 0.63, 7.496], [2.012, 5.97, 12.131], [6.582, 9.159, 15.349], [7.267, 3.893, 7.747], [9.726, 9.904, 8.966], [3.453, 5.116, 12.089], [4.418, 3.445, 8.196], [9.18, 8.419, 6.322], [9.658, 9.838, 5.646], [4.358, 3.107, 6.626], [4.987, 6.878, 5.614], [2.139, 1.494, 8.724], [7.193, 5.015, 16.1], [1.559, 10.446, 6.654], [9.897, 8.733, 12.387], [0.732, 6.16, 6.386], [6.57, 6.749, 6.105], [5.3, 7.99, 9.336], [3.713, 6.039, 6.277], [9.44, 8.628, 7.941], [3.912, 6.239, 7.881], [5.614, 2.574, 10.36], [4.321, 9.316, 9.489], [7.615, 7.794, 11.727], [8.556, 4.02, 8.702], [9.779, 0.637, 7.89], [6.874, 0.8, 12.036], [10.003, 7.563, 10.206], [2.232, 6.563, 5.884], [3.332, 8.762, 10.613], [5.563, 5.245, 9.703], [4.406, 1.306, 12.381], [8.593, 3.386, 10.199], [8.935, 8.458, 11.122], [7.074, 5.351, 5.454], [8.817, 5.601, 9.025], [8.947, 2.319, 12.567], [9.993, 3.36, 6.217], [8.18, 8.982, 15.815], [0.549, 3.51, 12.112], [3.708, 4.437, 5.929], [0.732, 9.905, 9.613], [3.584, 1.677, 6.537], [8.133, 3.765, 16.778], [7.146, 3.866, 6.123], [3.507, 4.135, 10.745], [4.651, 6.136, 12.21], [8.661, 9.774, 10.162], [0.596, 5.171, 11.924], [5.812, 2.971, 5.892], [5.362, 0.697, 18.819], [0.304, 6.884, 24.873], [7.307, 6.883, 24.866], [3.807, 0.264, 23.396], [5.556, 2.929, 24.496], [7.306, 0.266, 23.397], [5.556, 4.4, 23.103], [9.058, 6.928, 22.91], [9.055, 2.929, 24.503], [10.176, 1.8, 15.863], [5.385, 7.122, 20.76], [0.182, 2.823, 21.116], [2.374, 8.801, 15.296], [5.557, 6.927, 22.91], [9.057, 4.4, 23.112], [0.369, 9.572, 19.291], [1.748, 8.144, 18.783], [5.19, 5.97, 19.121], [9.344, 6.954, 20.693], [7.307, 5.514, 23.393], [7.302, 4.077, 24.923], [0.434, 8.221, 20.991], [0.306, 5.516, 23.399], [9.051, 2.113, 17.613], [1.295, -0.024, 14.339], [9.196, 8.269, 19.169], [10.009, 10.19, 15.332], [1.951, 1.518, 20.854], [9.942, 5.669, 12.903], [7.382, 6.143, 21.042], [2.053, 1.68, 22.913], [2.055, 9.652, 23.112], [9.096, 1.588, 20.804], [0.271, 0.306, 21.204], [6.384, 7.982, 14.257], [0.304, 0.267, 23.399], [5.558, 1.677, 22.913], [3.86, 4.447, 19.375], [2.052, 6.931, 22.915], [7.56, 0.993, 17.021], [3.806, 5.515, 23.394], [8.359, 2.908, 19.501], [3.808, 6.881, 24.869], [3.684, 8.25, 20.667], [9.055, 9.651, 23.107], [3.807, 4.074, 24.921], [3.725, 5.711, 21.252], [5.557, 9.649, 23.106], [5.546, 1.476, 20.59], [0.389, 2.886, 18.283], [2.039, 0.417, 19.159], [0.306, 1.634, 24.874], [3.522, 3.532, 17.678], [0.566, 4.208, 19.754], [2.056, 2.928, 24.499], [7.296, 0.668, 21.229], [7.305, 9.325, 24.924], [0.303, 9.326, 24.924], [1.994, 5.582, 19.099], [0.392, 5.674, 21.306], [2.094, 7.079, 20.654], [2.055, 8.179, 24.5], [3.807, 9.324, 24.923], [0.306, 4.077, 24.926], [9.267, 0.528, 19.1], [7.306, 1.634, 24.872], [3.805, 0.717, 21.258], [3.805, 1.632, 24.868], [2.056, 4.401, 23.11], [9.055, 1.68, 22.916], [5.556, 8.177, 24.496], [9.055, 8.178, 24.496], [1.645, 8.987, 12.062], [5.716, 4.382, 16.0], [7.503, 9.504, 18.218], [5.661, 2.018, 16.109], [0.701, 6.527, 17.14], [9.428, 3.609, 14.437], [9.597, 5.581, 19.152], [0.174, 10.044, 17.251], [1.938, 1.68, 16.984], [2.685, 7.045, 16.182], [3.323, 4.807, 15.587], [3.063, 10.114, 16.578], [2.57, 1.965, 13.279], [2.479, 3.29, 20.263], [3.999, 9.342, 18.527], [3.271, 4.15, 13.367], [6.082, 8.575, 19.68], [7.977, 5.338, 14.719], [3.306, 8.612, 13.569], [1.005, 4.702, 15.834], [0.3, 8.188, 15.196], [7.36, 6.182, 17.174], [6.3, 10.549, 14.476], [8.656, 7.38, 13.904], [7.281, 4.878, 19.031], [5.484, 3.366, 20.015], [3.394, 2.304, 15.342], [5.293, 8.192, 12.259], [7.189, 2.408, 14.395], [8.755, 0.21, 13.895]]}, "notes_on_the_results": {"known_limit": "Where our DFT code holds a lanthanide's 4f shell in the core, it uses pslibrary's PAW files with an added f projector. That projector was set by agreement with VASP, so a repeat in VASP isn't wholly independent. "}, "run_times": ["melt and quench of 2 cells with the learned potential PET-MAD, 64 runs (174 atoms): 4,081 to 6,000 s each on 4 vCPUs (AMD EPYC).", "r²SCAN relaxation in our DFT code, 128 runs (174 atoms): 169 to 997 s each on 16 vCPUs (AMD EPYC, Intel Xeon).", "HSE06 single point in our DFT code, 4 runs (174 atoms): 548 to 1,548 s each on 16 vCPUs (AMD EPYC, Intel Xeon)."]}